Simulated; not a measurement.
{"formula": "Na2MgZr2Se6", "space_group": "C2/m", "property": "band gap", "method": {"name": "HSE06, without phonons or spin–orbit coupling, but for the values that name the coupling", "program": "dft", "known_error": "In our tests on 150 semiconductors to which it gave 1 to 4 eV, HSE06 missed the measured gap by 0.3 eV on average, and was up to about 1 eV too narrow in ionic ones."}, "notes": ["The change that spin–orbit coupling makes to the gap is from HSE06 made self-consistent with it.", "In our tests on 16 gaps under 4 eV, HSE06 with the coupling was 0.2 eV narrower than measured on average, and it can be 1 eV narrower in an ionic crystal.", "Coordinates of k are in the reciprocal axes of the conventional cell."], "values": {"band_gap_eV": 1.72, "gap_type": "indirect", "valence_top_at": "Γ", "conduction_bottom_at": "zone-boundary point k = (0, 1, 0)", "least_direct_gap_eV": 2.2, "least_direct_gap_at": "zone-boundary point k = (0, 1, 0)", "band_gap_with_spin_orbit_eV": 1.56, "least_direct_gap_with_spin_orbit_eV": 2.16}, "structure": {"cell": {"a": 6.685, "b": 11.645, "c": 7.262, "beta": 107.81}, "sites": [["Na", "4g", 0, 0.1649, 0], ["Mg", "2c", 0, 0, 0.5], ["Zr", "4h", 0, 0.3332, 0.5], ["Se", "4i", 0.2658, 0, 0.2785], ["Se", "8j", 0.2432, 0.1691, 0.722]], "relaxed_in": "r²SCAN+rVV10", "starting_structure": "a calculated one from the Alexandria database"}, "ground_state": {"method": "r²SCAN+rVV10", "program": "dft", "energy_above_hull_meV_per_atom": 3, "band_gap_eV": 1.29, "magnetic_order": "none"}, "run_times": {"this_property": ["HSE06 single point (11 atoms, 4×4×4 k-mesh): 15 s on 16 vCPUs (AMD EPYC).", "r²SCAN+SOC single point with band energies (11 atoms, 3×3×3 k-mesh, with a search for the band edges over many further k-points): 7 s on 16 vCPUs (AMD EPYC).", "HSE06 single point with band energies (11 atoms, 3×3×3 k-mesh, bands at 5 k-points): 17 s on 16 vCPUs (AMD EPYC).", "HSE06+SOC single point with band energies (11 atoms, 3×3×3 k-mesh, bands at 1 k-point): 50 s on 32 vCPUs (AMD EPYC).", "r²SCAN single point, 2 runs (11 atoms): 8 s (36 k-points) and 24 s (180 k-points) on 4 vCPUs (Intel Xeon).", "r²SCAN single point with band energies, 2 runs (11 atoms, 36 k-points): 17 s (bands at 10 k-points) and 23 s (bands at 64 k-points) on 4 vCPUs (Intel Xeon).", "Together these used 42 vCPU-minutes."]}}